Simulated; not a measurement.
{"formula": "Ba8AgN2", "space_group": "C2/m", "property": "magnetic ground state among collinear orders", "method": {"name": "r²SCAN+rVV10", "program": "dft", "known_error": "On metals with no moment on V to Ni or in an f shell in our tests, it told rightly whether a magnet has a net moment or is an antiferromagnet in 4 of 7, gave moments to 7 of 18 that have no magnetic order, and made weak magnets' moments several times too large. Its competing phases and elements may have used any of our builds. Put on one zero, their energies agreed within 0.13 meV per atom in nine of ten, but about one magnetic run in fifty ended in another state."}, "notes": ["The polarisation is averaged over about 0.1 eV.", "r²SCAN+rVV10 can give a metal moments that are too large, or that the real one lacks, and can choose the wrong order."], "caution": "Some of these results are doubtful; see the notes after them.", "structure": {"cell": {"a": 14.5, "b": 10.766, "c": 7.378, "beta": 91.26}, "sites": [["Ba", "4i", 0.18, 0, 0.306], ["Ba", "4i", 0.3609, 0, 0.7458], ["Ba", "8j", 0.1191, 0.1921, 0.7493], ["Ag", "2a", 0, 0, 0], ["N", "4i", 0.1979, 0, 0.6427]], "relaxed_in": "r²SCAN+rVV10", "starting_structure": "a calculated one from the Alexandria database"}, "values": {"magnetic_order": "ferromagnetic", "kind_of_order_is_decided_in_this_method": false, "net_moment_μB_per_formula_unit": 0.62, "magnetisation_T": 0.012, "spin_polarisation_at_fermi_level_percent": 20, "list_of_orders": [{"order": "parallel spins", "energy_meV_per_magnetic_atom": 0}, {"order": "no moments", "energy_meV_per_magnetic_atom": 156}]}, "ground_state": {"method": "r²SCAN+rVV10", "program": "dft", "energy_above_hull_meV_per_atom": 56}, "notes_on_the_results": {"notes": ["By their coarse meshes of k-points, the list's energies can be several meV off.", "The crystal's relaxation moved far from the starting structure.", "The magnetic order is undecided, since no order with opposed spins was tried. The values are for parallel spins. The moment lies between the atoms.", "This is the lowest state found from two collinear starts. The list's distances and energies, per Ag, are from rougher runs with fewer k-points, on the structure relaxed from parallel spins. With the two compared states relaxed and with the full k-points, the best other state lies 122 meV per Ag higher. Most of the moment lies outside the spheres of the atoms that count as magnetic, so these energies aren't couplings between those atoms' spins."]}}